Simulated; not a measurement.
{"formula": "WAl4", "space_group": "Cm", "property": "relaxed structure and ground state", "method": {"name": "vdW-DF3-opt2", "program": "VASP 6.6.1", "in_general": "The crystal is relaxed with density functional theory in VASP, a plane-wave PAW code, using vdW-DF3-opt2, a nonlocal van der Waals functional, with spin. DFT starts from a learned potential's guess (PET-MAD or PET-OMat) where that lies near the starting structure, and from the starting structure too where the guess goes far. A few collinear magnetic orders are tried wherever a moment survives, and the relaxation keeps the starting symmetry unless such an order lowers it. All this is at 0 K, for perfectly ordered crystals, without zero-point energy, spin–orbit coupling or a Hubbard U. VASP gives the energies, forces and stresses, and our own optimiser moves the atoms and the cell, with the stress corrected for the finite cutoff."}, "values": {"volume_Å3_per_atom": 16.02, "density_g_per_cm3": 6.05, "formation_energy_eV_per_atom": -0.15, "band_gap_eV": 0.0, "magnetic_order": "none"}, "structure": {"cell": {"a": 5.26, "b": 17.757, "c": 5.226, "beta": 100.08}, "sites": [["W", "2a", 0, 0, 0], ["W", "4b", 0.1609, 0.3633, 0.6617], ["Al", "2a", 0.4866, 0, 0.8407], ["Al", "2a", 0.8443, 0, 0.481], ["Al", "4b", 0.1763, 0.1183, 0.7775], ["Al", "4b", 0.3081, 0.2357, 0.4087], ["Al", "4b", 0.3079, 0.3769, 0.1848], ["Al", "4b", 0.3305, 0.0771, 0.3059], ["Al", "4b", 0.4668, 0.2501, 0.92]], "relaxed_in": "vdW-DF3-opt2", "starting_structure": "a calculated one from the Materials Project", "before_relaxation": {"space_group": "Cm", "cell": {"a": 5.238, "b": 17.684, "c": 5.199, "beta": 99.7}, "sites": [["W", "2a", 0, 0, 0], ["W", "4b", 0.1607, 0.3634, 0.6632], ["Al", "2a", 0.486, 0, 0.8409], ["Al", "2a", 0.8436, 0, 0.4792], ["Al", "4b", 0.1753, 0.1183, 0.7773], ["Al", "4b", 0.2987, 0.2342, 0.4128], ["Al", "4b", 0.3148, 0.3754, 0.1868], ["Al", "4b", 0.3345, 0.077, 0.3039], ["Al", "4b", 0.4672, 0.2497, 0.9216]]}}, "notes_on_the_results": {"notes": ["Relaxed WAl₄: space group Cm, 15 atoms in the primitive cell, 16.02 Å³ per atom, 6.05 g/cm³", "Neighbours: W1 has 10 Al at 2.55 to 2.83 Å and 2 W at 3.33 Å. W2 has 11 Al at 2.54 to 2.83 Å and 1 W at 3.33 Å. Al1 and Al2 have 9 Al at 2.65 to 3.17 Å and 4 W at 2.68 to 2.83 Å. Al3 has 8 Al at 2.65 to 3.12 Å and 3 W (1 at 2.65, 1 at 2.69 and 1 at 2.74 Å). Al4 has 8 Al at 2.67 to 3.00 Å and 2 W at 2.72 and 2.80 Å. Al5 has 3 W (1 at 2.66, 1 at 2.72 and 1 at 2.75 Å) and 8 Al at 2.67 to 3.13 Å. Al6 has 2 W at 2.54 and 2.55 Å and 10 Al at 2.74 to 3.17 Å [distorted icosahedron]. Al7 has 9 Al at 2.63 to 3.06 Å and 2 W at 2.72 and 2.77 Å.", "Formation energy: −0.150 eV per atom, from bcc W (space group Im-3m) and fcc Al (space group Fm-3m).", "Magnetism: no moments survive from a start with parallel spins.", "Band gap (vdW-DF3-opt2): none, so it is a metal. The density of states at the Fermi level, averaged over about 0.1 eV, is 0.38 per eV per atom."]}, "run_times": {"this_calculation": ["VASP, vdW-DF3-opt2 single point, 2 runs (15 atoms): 42 s (20 k-points, spin-polarised, light settings) and 91 s (224 k-points) on 32 vCPUs.", "The learned potential PET-OMat, finite-difference Hessian to precondition DFT's relaxation (15 atoms): 14 s on 4 vCPUs (AMD EPYC).", "VASP, vdW-DF3-opt2 relaxation (15 atoms, 108 k-points, 6 steps): 4.9 min on 32 vCPUs (AMD EPYC).", "VASP, vdW-DF3-opt2 single point with band energies (15 atoms, 224 k-points, bands at 172 k-points): 2.2 min on 32 vCPUs (AMD EPYC).", "Together these used 5.0 vCPU-hours."]}}